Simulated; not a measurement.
{"formula": "AgCl3", "space_group": "R-3m", "property": "electric field gradients and quadrupole couplings", "method": {"name": "r²SCAN+rVV10", "program": "dft", "known_error": "In our tests on 74 crystals, 83 quadrupole couplings of various elements lay typically 10% from the measured ones, and within 25% four times in five, though small ones can be far off."}, "notes": ["The gradients are for atoms at rest. Vzz is the tensor's principal value of largest size. A coupling is the size of eQVzz/h, for the isotope's tabulated quadrupole moment Q (Stone, IAEA, INDC(NDS)-0833, 2021). A site's number counts its element's sites in the structure's order.", "The remaining notes are on the crystal's structure and ground state.", "DFT overbinds the Cl₃⁻ ion. In our test of the free ion, Cl⁻ and Cl₂ bind by 1.07 eV in CCSD(T), but by 1.50 in r²SCAN and 1.29 in HSE06. So a crystal that holds it can seem more stable than it is, by about that difference for each ion. In our tests on three salts of Br₃⁻ and I₃⁻, which are measured from the solid halogens, r²SCAN and HSE06 differed by under 0.1 eV, against 0.6 to 0.7 for those of F₃⁻."], "caution": "The crystal's structure or ground state is in some doubt; see the notes after the results.", "structure": {"cell": {"a": 3.948, "c": 22.514}, "sites": [["Ag", "3a", 0, 0, 0], ["Cl", "3b", 0, 0, 0.5], ["Cl", "6c", 0, 0, 0.3975]], "relaxed_in": "r²SCAN+rVV10", "starting_structure": "a calculated one from the Open Quantum Materials Database"}, "values": {"sites": {"Ag": {"Vzz_1e21_V_per_m2": -0.83, "asymmetry": 0.0}, "Cl1": {"Vzz_1e21_V_per_m2": 61.1, "asymmetry": 0.0, "Vzz_axis": "along c (towards a neighbouring Cl)", "isotope": "35Cl", "quadrupole_coupling_size_MHz": 121, "highest_NQR_line_MHz": 60.3}, "Cl2": {"Vzz_1e21_V_per_m2": 23.0, "asymmetry": 0.0, "Vzz_axis": "along c (towards a neighbouring Cl)", "isotope": "35Cl", "quadrupole_coupling_size_MHz": 45.5, "highest_NQR_line_MHz": 22.8}}}, "ground_state": {"method": "r²SCAN+rVV10", "program": "dft", "energy_above_hull_meV_per_atom": 105, "magnetic_order": "none"}, "notes_on_the_results": {"notes": ["By Löwdin's projections, Cl1's p orbital along the axis of Vzz holds 1.02 electrons, and the two across it 1.99 each on average; Cl2's p orbital along the axis of Vzz holds 1.50 electrons, and the two across it 1.91 each on average. These counts move charge from anions to cations, so they compare only between sites with like neighbours, and to about 0.03 electron. In our tests such counts followed large changes of a gradient, but not always those of about 10%.", "The remaining notes are on the crystal's structure and ground state.", "Another structure of this formula, one built by analogy with a form of AuCl₃, in space group P2_1/c, lies 25 meV per atom below the crystal.", "At its size, the gap in r²SCAN+rVV10 is typically 20 to 40% too narrow, by our tests, and can be under half the real one."]}, "run_times": {"this_property": ["r²SCAN+rVV10 single point with electric field gradients (4 atoms, 400 k-points): 11 s on 4 vCPUs (Intel Xeon).", "r²SCAN+rVV10 single point (4 atoms, 400 k-points): 14 s on 4 vCPUs (Intel Xeon).", "Together these used 1.7 vCPU-minutes."]}}